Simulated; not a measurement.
{"title": "La dissolved in Ir", "series": ["Guests in Ir, on the host's site", "La in elemental metals, on the host's site"], "method": "Plane-wave PAW DFT in our DFT code, in a neutral periodic cell of the ideal crystal, of fixed size, at 0 K, with no zero-point energy or spin–orbit coupling. The learned potential PET-OMat-S 1.0 proposed starting structures, and gives none of the values. r²SCAN relaxed them with quicker settings: a 2×2×2 k-mesh, a smearing of 0.2 eV, coarser grids, larger cores for a host's late metals, and plane waves that fade out around 390 eV. r²SCAN's energies are single points at those structures, on a 6×6×6 mesh (interpolated from a coarser one) with that cutoff at 570 eV and a search for lower electronic and magnetic states, and are extrapolated from a smearing of 0.1 eV to none. PBEsol, RPBE and optB86b-vdW gave single points on the coarse mesh, with spin only where r²SCAN has moments and with those structures stretched to each one's own lattice, and take r²SCAN's correction for the mesh.", "definitions": "A solution energy is that of putting one guest atom in the crystal, and is positive where that costs energy. The guest comes from double hexagonal close-packed La. A removed host atom joins the host. A relaxation volume is by how much the defect would swell a free crystal, from the cell's pressure. The strain energy is roughly what that swelling would take off the solution energy, and hasn't been taken off. A route's highest saddle includes the making of any vacancy, and so is its activation energy in equilibrium, along its easiest direction. Routes and sites that aren't listed aren't compared, and may be lower.", "known_errors": "These solution energies haven't been checked against measurements. In metals, solutes' activation energies by vacancies were on average 6% off the measured ones, and their differences 74%. That misses our mark for the differences. In tests, a final mesh 1.6 times as dense moved 9 solution energies by 0.03 eV on average (0.9% of their size, and 0.06 eV at most). Cells of twice the size moved 15 solution energies by 0.05 eV on average (1.4% of their size, and 0.19 eV at most). VASP in our DFT code's place moved 9 solution energies by 0.01 eV on average (0.3% of their size, and 0.03 eV at most).", "doubts": ["Some of these results are doubtful; see the notes after them."], "host": {"name": "Ir", "structure": "face-centred cubic", "space_group": "Fm-3m (225)", "r²SCAN lattice constants, Å": [3.845, 3.845, 3.845], "r²SCAN bulk modulus, GPa": 377, "supercell": "108 sites, at least 11.53 Å from their images"}, "sites": {"on the Ir site": {"solution energy, eV": {"r²SCAN": 1.91, "PBEsol": 1.85, "RPBE": 1.66, "optB86b-vdW": 1.56}, "agreement": "r²SCAN, PBEsol, RPBE and optB86b-vdW put it from 1.56 to 1.91 eV, a spread of 18% of r²SCAN's value.", "in r²SCAN": {"guest's nearest atoms' distances, Å": {"Ir": [2.81, 2.81, 2.81, 2.81, 2.81, 2.81, 2.81, 2.81, 2.81, 2.81, 2.81, 2.81]}, "guest's Bader charge, e": 1.27, "guest's Bader volume, Å³": 14.5, "guest's moment, μB": 0.0, "relaxation volume, Å³": 12.6, "those distances in the perfect crystal, Å": {"Ir": [2.72, 2.72, 2.72, 2.72, 2.72, 2.72, 2.72, 2.72, 2.72, 2.72, 2.72, 2.72]}, "guest's distance from the site, Å": 0.0, "largest move of a host atom, Å": 0.09, "strain energy of the fixed cell, eV": 0.12, "atoms around the guest (x y z from it, Å)": "Ir 1.99 1.99 0.00; Ir 1.99 0.00 1.99; Ir 0.00 1.99 1.99; Ir 1.99 -1.99 0.00; Ir -1.99 1.99 0.00; Ir 0.00 -1.99 1.99; Ir 1.99 0.00 -1.99; Ir -1.99 0.00 1.99; Ir 0.00 1.99 -1.99; Ir 0.00 -1.99 -1.99; Ir -1.99 -1.99 0.00; Ir -1.99 0.00 -1.99"}}}, "compared": {"each route's highest saddle over the guest on its lowest site, eV": {"by vacancies": {"r²SCAN": 2.99, "PBEsol": 3.4, "RPBE": 2.79, "optB86b-vdW": 3.15}}}, "notes_on_the_results": {"doubts": ["In r²SCAN the guest and a vacancy on the Ir sites still repel by 0.23 eV when 4.71 Å apart. If that comes from the cell's size, that site's solution, binding and activation energies are off by up to as much.", "The route by vacancies has doubts, which its own record lists."]}, "run_times": ["r²SCAN relaxation of the perfect supercell, in our DFT code (108 atoms): 62 s on 16 vCPUs (AMD EPYC).", "r²SCAN single points at the full cutoff, on the fine mesh with a search for lower electronic states, and on the coarse mesh, in our DFT code, 2 runs (108 atoms): 1,034 to 1,753 s each on 16 vCPUs (AMD EPYC, Intel Xeon 6975P-C).", "single points in PBEsol, RPBE, optB86b-vdW, in our DFT code, 2 runs (108 atoms): 226 to 383 s each on 8 vCPUs (AMD EPYC, AMD EPYC 9755).", "relaxations of a reference crystal or molecule in each functional, in our DFT code, 4 runs (1 to 4 atoms): 8 to 107 s each on 8 vCPUs (AMD EPYC, Intel Xeon).", "a search for single sites' forms with the learned potential PET-OMat-S 1.0, which only proposes structures (108 atoms): 48 s on 4 vCPUs (AMD EPYC).", "r²SCAN relaxations of one site, in our DFT code (108 atoms): 140 s on 8 vCPUs (Intel Xeon)."]}